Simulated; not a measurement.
{"step": "Ir(C2H4)2(Cp)* → Ir(C2H4)(Cp)* + C2H4*", "covered_by": "NH*, 6 in the cell, or 3.7 a nm²", "abbreviations": {"Cp": "cyclopentadienyl, C5H5"}, "face": "Ir(111)", "about": "Part of a network of reactions for the thermal atomic layer deposition of Ir on itself. The slab was cut from the crystal at rev-vdW-DF2's lattice (a = 3.859 Å), and is 11.1 Å thick, with its lowest 67% of atoms held. In rev-vdW-DF2's tests of this slab with Cl, CO and an adatom, a finer k-mesh than the energies' moved an energy of adsorption by up to 0.02 eV (1.0%), a wider cell (where the site was the same) by 0.05 eV (2.3%), and more held layers by 0.06 eV (2.9%), where the percentages are of those energies' mean size.", "method": "Plane-wave PAW DFT in our DFT code. rev-vdW-DF2 made the structures and vibrations, from starts that learned potentials proposed, and r²SCAN+rVV10, optB88-vdW and RPBE are single points on those structures. optB88-vdW is close kin to rev-vdW-DF2, so their agreement shows little. RPBE has no dispersion, so it binds large fragments too weakly, to the slab and to each other. A star marks what is adsorbed. Energies are electronic, with no zero-point energy unless they say so. PET-MAD ran with D3 dispersion. The slab is Ir150, with its lowest 100 atoms held, in a cell of 1.61 nm² by 32.5 Å, with a dipole correction. Its k-mesh is 2×2 shifted for structures and 3×3 shifted for energies, which are extrapolated from a Gaussian smearing of 0.2 eV. Each energy had a search for lower electronic states. rev-vdW-DF2's also tested for a magnet, and the other methods have spin only where it found one. In a bond or a structure the slab's atoms are marked (s) and the layer's (l), and z is from the slab's highest atom under the layer alone. Atoms count as bonded within 1.22 times the sum of their covalent radii plus 0.1 Å, and hollows of different stacking aren't told apart. Wavenumbers are with the slab held still, so by the reduced mass the stretch of a bond to one of its atoms is too low, by up to about half where that atom is much the lighter. The layer is held still too, so the stretch of a heavy atom's bond to one of its light atoms can be several times too low. The layer's copies are spectators, and whatever the equation names is added to them. Every structure has that same count, which stay whole on the slab but are arranged anew, and its energy is taken against the layer alone, as its own search arranged it, which needn't be the lowest way. What is added can squeeze the spectators into the rest of a small cell, which can cost more than on a wide face at this coverage. Only a metal atom that is added, bare or in a complex, may bond to spectators, and not if one of its ligands is their like. Any other bond to one counts as another species, and so as another step. Whether such a layer would form, or last at a process's temperature, isn't tested here. Each reactant and product is at its lowest found, in a cell of its own with the whole layer. But Ir(C2H4)2(Cp)* was sought by landing the free molecule, so a lower form may lie behind a barrier. A path may pass through such a form, and the values still count from the given one.", "the_layer_alone_in_rev-vdW-DF2": {"copies_by_their_bonds": {"N to 3 Ir": 6}}, "search": "The learned potential PET-MAD began 32 scans, tried tops in 112 further arrangements of the spectators, and refined the lowest. DFT tried 3 of its lowest paths, and a lower one may exist. Moves between sites, of the spectators too, are taken to be faster than the step.", "known_errors": ["Against 15 barriers of small molecules on Ru, Rh, Ir and NiAl, derived from measurements (three are those of functionals that match molecular beams, one of them RPBE), the mean absolute error was 0.41 eV (46% of the mean size) in rev-vdW-DF2, 0.50 (55%) in r²SCAN+rVV10, 0.35 (39%) in optB88-vdW and 0.16 (18%) in RPBE. On average rev-vdW-DF2 put the 7 from the gas 0.56 eV (77%) too low, the 5 splittings on the surface 0.29 eV (31%) too low and the 3 recombinations 0.28 eV (22%) too high. In rev-vdW-DF2, 29 differences between them of over 0.2 eV (0.87 on average) were 58% off, and 86% had the right sign. So rev-vdW-DF2 missed our pass mark (0.2 eV and 25%, with differences under 50% off and 85% right in sign). RPBE met it. Trends between faces are barely tested. No measured case had a halogen, a precursor or a large ligand, or was on Mo or a silicide.", "In all 26 whole reactions that were checked against tabulated enthalpies (of metal halides, carbonyls and RuO₄), all four methods put the way from the gaseous precursor to the film too far uphill, by a mean 1.6 to 1.9 eV a molecule (47% to 57% of the mean size). Their spread doesn't show this error, and how it's shared among the steps is unknown.", "That check is of clean faces. Among spectators only two values were checked, water's binding among O on Ru and CO's barrier to burning among O on Rh (with 0.44 of a layer, against the measured 0.5), and the mean absolute error was 0.18 eV (20% of the mean size) in rev-vdW-DF2, 0.33 (37%) in r²SCAN+rVV10, 0.18 (21%) in optB88-vdW and 0.27 (30%) in RPBE. These are too few for a pass.", "A lower arrangement may exist. A fragment that is no step's reactant has seldom had such a start.", "Of 161 random states and tops on covered faces, a search twice as long from another seed found one lower by over 0.1 eV for 29 (18%), by 1.12 eV at most, and only a higher one for 25. It found one for 1 of the 2 that had none.", "In 14 random cases with no spin in the narrower cells, VASP's r²SCAN+rVV10 gave the saddles' heights over their two ends within 0.008 eV of this program's on average (1.0% of their mean size), and 0.04 eV at worst."], "outcome": "The top is a saddle that was converged on DFT's forces, with a negative curvature along its mode. DFT relaxations from its two sides gave the structures before and after it. Those could stop at 0.05 eV/Å, so either may be a shelf and no true minimum. It's the highest point of a path of several stages, not all of which DFT followed.", "top_above_the_reactants_eV": {"covered": {"rev-vdW-DF2": 1.89, "r²SCAN+rVV10": 1.83, "optB88-vdW": 1.84, "RPBE": 2.36, "range": "0.53 eV, 27% of their mean size (0.06 eV without RPBE)"}}, "top_above_the_free_molecule_eV": {"covered": {"rev-vdW-DF2": 0.95, "r²SCAN+rVV10": 0.68, "optB88-vdW": 0.74, "RPBE": 2.45, "range": "1.77 eV, 147% of their mean size (0.27 eV without RPBE)", "signs": "agree"}}, "rates": {"about": "By transition-state theory, at kT/h over the highest in free energy of the top and the two sides, with no tunnelling, diffusion or count of equivalent paths. Where two fragments meet, a constant is per site, and is to be multiplied by both coverages. The adsorbate's atoms vibrate harmonically on a rigid slab, with imaginary modes and those under 50 cm⁻¹ raised to that, which understates the entropy of what is loosely bound. They leave out the layer's own vibrations and the entropy of its arrangements. The products apart have no energy here, so no rise to them is counted.", "°C": [200, 300, 400], "forward": {"rev-vdW-DF2_zero_point_change_to_the_top_eV": -0.08, "rev-vdW-DF2_prefactor_over_the_top_at_300_°C_per_s": "5.9e+11", "log10_rate_constant_per_s": {"rev-vdW-DF2": [-7.5, -4.1, -1.8], "r²SCAN+rVV10": [-6.8, -3.6, -1.3], "optB88-vdW": [-6.9, -3.6, -1.3], "RPBE": [-12.5, -8.2, -5.2], "range": [5.7, 4.6, 3.9], "range_without_RPBE": [0.7, 0.5, 0.5]}}, "from_the_gas": {"about": "Of an ideal gas that is trapped at every collision, and then either leaves or takes this step, on 15 sites a nm². It assumes a free way to where the path begins, which may be a ready hole in the layer, so the real chance may be orders of magnitude lower.", "collisions_per_site_and_s_at_10_Pa": [4600.0, 4100.0, 3800.0], "log10_chance_per_collision_if_the_way_in_is_free": {"rev-vdW-DF2": [-15.9, -14.0, -12.7], "r²SCAN+rVV10": [-13.0, -11.7, -10.7], "optB88-vdW": [-13.6, -12.1, -11.1], "RPBE": [-31.9, -27.2, -23.9], "range": [18.9, 15.5, 13.2], "range_without_RPBE": [2.9, 2.3, 2.0]}}}, "in_rev-vdW-DF2": {"apart": {"Ir(C2H4)2(Cp)*": "it lies clear of the slab"}, "along_the_path": {"before": {"eV_against_the_top_on_the_structures_mesh": -0.52, "parting_Ir1–C8_Å": 1.99, "bonded": "H to 1 Ir; C to 1 Ir"}, "top": {"eV_against_the_top_on_the_structures_mesh": 0.0, "parting_Ir1–C8_Å": 3.1, "bonded": "C to 1 Ir (×2)"}, "after": {"eV_against_the_top_on_the_structures_mesh": -1.08, "parting_Ir1–C8_Å": 3.85, "bonded": "Ir to 2 Ir; C to 1 Ir (×2)"}}, "at_the_top": {"bonds_to_the_slab_Å": {"C8–Ir(s)": [2.12], "C11–Ir(s)": [2.16]}, "own_bonds_Å": {"Ir1–C2": 2.09, "Ir1–C5": 2.09, "C2–C5": 1.45, "C8–C11": 1.43, "Ir1–C14": 2.3, "Ir1–C16": 2.14, "C14–C16": 1.42, "Ir1–C18": 2.09, "C16–C18": 1.48, "Ir1–C20": 2.27, "C18–C20": 1.44, "Ir1–C22": 2.26, "C14–C22": 1.44, "C20–C22": 1.43}, "bader_charge_e": -0.04, "bader_charges_e": {"Ir1": 0.46, "C2": -0.15, "C5": -0.14, "C8": -0.08, "C11": -0.09, "C14": -0.09, "C16": -0.07, "C18": -0.08, "C20": -0.1, "C22": -0.12}, "work_function_eV": {"the_layer_alone": 4.24, "with_it": 3.9}, "wavenumbers_cm-1": "33i 32 32 62 76 86 93 147 165 171 197 216 298 325 390 403 476 486 500 559 571 730 737 756 773 789 793 798 803 817 860 863 887 895 902 927 950 955 961 995 1028 1044 1088 1126 1147 1169 1180 1235 1301 1325 1358 1371 1403 1427 1445 1460 2682 2953 2969 3008 3030 3041 3050 3069 3090 3110 3120 3132 3155", "to_the_nearest_spectators_Å": ["H3–H(l) 2.03", "H3–H(l) 2.31", "C20–H(l) 2.76"], "structure_Å": "Ir1 0.00 0.00 3.88; C2 1.22 1.69 3.78; H3 1.28 2.19 2.81; H4 2.21 1.53 4.23; C5 0.09 1.93 4.66; H6 -0.71 2.61 4.31; H7 0.23 2.00 5.74; C8 -2.63 0.96 2.56; H9 -2.89 1.89 3.09; H10 -1.55 0.70 2.60; C11 -3.55 -0.12 2.44; H12 -3.18 -1.14 2.45; H13 -4.58 -0.01 2.81; C14 -1.08 -1.83 4.76; H15 -2.13 -1.88 5.03; C16 -0.02 -1.32 5.57; H17 -0.11 -0.96 6.59; C18 1.23 -1.42 4.80; H19 2.22 -1.18 5.17; C20 0.92 -2.04 3.54; H21 1.63 -2.26 2.73; C22 -0.50 -2.16 3.49; H23 -1.05 -2.50 2.61; Ir(s) -3.30 0.90 0.55; H(l) -0.60 2.70 2.22; H(l) 3.48 1.83 2.23; H(l) 0.78 -4.48 2.24"}}, "notes": ["Ir(C2H4)2(Cp)* is bound differently on the clean face (C to 1 Ir), so the two faces' values are of unlike states.", "The clean face's top is no saddle."], "run_times": ["a search for a fragment's layers with the learned potential PET-MAD (200 atoms): 5,851 s on 16 vCPUs (AMD EPYC).", "anneals by molecular dynamics, and relaxations with a learned potential, and not DFT (162 atoms): 202 s on one shared H100.", "relaxations with a learned potential, and not DFT (162 atoms): 1 s on one shared H100.", "rev-vdW-DF2 relaxation of a slab in our DFT code, 5 runs (162 atoms): 219 to 1,087 s each on 16 vCPUs (AMD EPYC, Intel Xeon).", "a run of our DFT code that needed more memory, 7 runs (162 to 185 atoms): 325 to 6,193 s each on 16 vCPUs (AMD EPYC, Intel Xeon).", "rev-vdW-DF2 single point on a slab in our DFT code, with a search for lower electronic states, 2 runs (162 atoms): 862 to 880 s each on 32 vCPUs (AMD EPYC).", "a search for a fragment's poses with the learned potential PET-MAD (173 atoms): 1,392 s on 16 vCPUs (AMD EPYC).", "a search for a step's saddles with the learned potential PET-MAD, 2 runs (173 to 185 atoms): 7,977 to 9,484 s each on 16 vCPUs (AMD EPYC).", "a search for a fragment's poses among spectators with the learned potential PET-MAD (185 atoms): 667 s on 16 vCPUs (AMD EPYC).", "rev-vdW-DF2 search for a saddle and its ends in our DFT code, with the learned potential PET-MAD choosing the steps (185 atoms): 36,647 s on 32 vCPUs (Intel Xeon).", "r²SCAN+rVV10 single point on a slab in our DFT code, with a search for lower electronic states, 2 runs (162 to 185 atoms): 1,064 to 1,372 s each on 16 vCPUs (AMD EPYC, Intel Xeon).", "optB88-vdW single point on a slab in our DFT code, with a search for lower electronic states, 2 runs (162 to 185 atoms): 295 to 451 s each on 16 vCPUs (AMD EPYC, Intel Xeon).", "RPBE single point on a slab in our DFT code, with a search for lower electronic states, 2 runs (162 to 185 atoms): 247 to 367 s each on 16 vCPUs (AMD EPYC, Intel Xeon).", "rev-vdW-DF2 single point on a slab in our DFT code, with a search for lower electronic states (162 atoms): 137 s on 16 vCPUs (AMD EPYC).", "a run of our DFT code that needed more memory (185 atoms): 872 s on 32 vCPUs (Intel Xeon).", "rev-vdW-DF2 single point on a slab in our DFT code, with a search for lower electronic states (185 atoms): 694 s on 60 vCPUs (AMD EPYC).", "rev-vdW-DF2 force constants of an adsorbate by finite differences in our DFT code, 4 runs (185 atoms): 1,797 to 3,413 s each on 32 vCPUs (AMD EPYC, Intel Xeon)."]}